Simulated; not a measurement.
{"material": "amorphous In₆₁Sn₃₄Si₅ oxide", "family": "amorphous oxide semiconductors", "design": {"base": "In", "second": "Sn", "second_percent": 34, "third": "Si", "third_percent": 5, "fourth": null, "fourth_percent": 0}, "nominal_atomic_percent": {"In": 22.63, "O": 62.89, "Si": 1.86, "Sn": 12.62}, "method": "One cell of this glass, which learned potentials quenched from the melt and DFT then relaxed. One cell's values scatter about the glass's. Springs kept the hot anions from pairing. So fast a quench leaves more disorder than a real glass has, and the composition may really crystallise or unmix. VASP then calculated the cells in r²SCAN+rVV10 at one k-point, without spin. A cell counts as relaxed if no force is over 0.15 eV/Å. A learned potential proposes how the ions follow a strain or a field, and directions in which it slides are pinned. That can leave one cell's modulus a fifth too high. The moduli are Voigt's averages, an upper bound. Neighbours are counted within 1.32 times the cation's usual distance to its three nearest anions, and their means are over the cations. The mean bond length averages each kind of bond's median. The formation energy is from the elements' crystals and molecules, whose runs had their own cutoff and k-meshes, with no correction. The electrons' responses are plain r²SCAN's. The spectrum is of independent electrons on a finer mesh, with the empty bands raised by HSE06's shift. Tauc's line is fitted where α is 30,000 to 200,000 per cm, and no gap is given where it ends well below the cells' lowest transitions. The index is at 633 nm, from ε∞ in a finite field, with that spectrum's dispersion.", "check_against_measurements": {"summary": "Against measurements on dense films and bulk glasses of oxides and oxynitrides, this method's mean error, and its root-mean-square error in a change, were: density 1% low and 5% (45 cases); Young's modulus 18% low and 21% (29 cases); index 1% high and 3% (34 cases); dielectric constant κ 3% low and 37% (76 cases); Tauc gap 13% low and 23% (31 cases, and 1 with no value). Over amorphous materials of all sorts, they were 1% high and 2% for 50 bond lengths, and 1% high and 13% for 53 coordination numbers. No formation energy or thermal conductivity was compared.", "properties": {"density": {"bar": "met", "least_change_taken_as_resolved": "12%"}, "Young's modulus": {"bar": "missed, with an error in a change of 21% (23% among films), against a bar of 11% and 64% for predicting no change", "least_change_taken_as_resolved": "26%"}, "refractive index": {"bar": "missed, with an error in a change of 4.1% among films, against a bar of 3.5% and 19% for predicting no change", "least_change_taken_as_resolved": "7%"}, "dielectric constant κ": {"bar": "missed, with an error in a change of 37% (45% among films), against a bar of 15% and 90% for predicting no change", "least_change_taken_as_resolved": "57%"}, "mean bond length": {"bar": "missed, with an error in a change of 2.7% among films, against a bar of 2% and 22% for predicting no change", "least_change_taken_as_resolved": "4%"}, "mean coordination number": {"bar": "missed, with an error in a change of 13% (15% among films), against a bar of 10% and 69% for predicting no change", "least_change_taken_as_resolved": "17%"}}}, "atoms_in_the_cell": {"In": 22, "O": 63, "Si": 2, "Sn": 13}, "density_g_per_cm3": 6.511, "youngs_modulus_gpa": 109.021, "mean_coordination": 5.541, "mean_bond_length_angstrom": 2.102, "formation_energy_ev_per_atom": -1.845, "bulk_modulus_gpa": 110.425, "shear_modulus_gpa": 40.818, "failures": [], "structure_from_the_learned_potential": {"cubic_cell_side_angstrom": 10.96, "positions_angstrom": {"In": [[0.784, 3.436, 3.258], [7.648, 6.752, 4.702], [7.035, 10.044, 3.105], [2.235, 4.786, 6.182], [8.271, 0.691, 0.522], [2.085, 1.254, 9.24], [9.568, 3.455, 6.182], [5.275, 1.825, 2.862], [10.113, 6.418, 6.991], [6.54, 3.814, 0.268], [10.153, 0.782, 4.018], [4.462, 6.921, 6.839], [10.255, 0.594, 7.558], [7.202, 1.138, 6.299], [1.934, 8.869, 7.703], [1.823, 5.902, 9.381], [1.112, 7.783, 4.403], [7.307, 9.619, 8.661], [3.809, 5.403, 3.059], [7.455, 5.857, 8.747], [8.373, 4.063, 3.006], [10.141, 9.189, 1.943]], "O": [[3.352, 2.339, 2.253], [8.028, 8.668, 1.94], [0.372, 7.416, 2.569], [7.62, 8.845, 4.825], [2.411, 6.579, 7.484], [8.689, 2.045, 7.401], [8.618, 2.685, 10.932], [6.301, 10.364, 6.972], [0.177, 1.579, 5.875], [0.775, 1.417, 2.824], [9.85, 7.316, 0.506], [9.012, 0.063, 5.702], [1.186, 9.937, 1.431], [3.76, 0.808, 5.366], [2.621, 9.181, 4.328], [8.091, 7.921, 9.663], [8.842, 0.183, 2.487], [0.012, 1.904, 9.025], [2.148, 3.222, 4.805], [4.956, 2.398, 0.069], [5.803, 2.647, 6.723], [4.923, 3.768, 3.918], [6.15, 4.155, 9.133], [10.614, 9.634, 4.006], [1.107, 9.259, 9.606], [7.615, 6.005, 2.674], [0.415, 8.424, 6.349], [5.648, 7.081, 8.57], [2.651, 6.191, 4.598], [8.046, 6.808, 6.968], [3.87, 8.901, 6.839], [6.991, 2.862, 2.111], [4.221, 1.267, 8.817], [7.796, 4.442, 5.161], [0.162, 4.817, 6.175], [9.634, 10.086, 10.928], [4.324, 4.76, 6.908], [5.625, 6.279, 5.197], [3.227, 4.31, 9.684], [1.986, 4.7, 1.945], [2.553, 2.865, 7.542], [10.932, 6.977, 8.771], [3.752, 10.813, 2.613], [1.869, 2.119, 0.148], [1.657, 6.9, 0.205], [6.199, 0.26, 1.38], [1.615, 0.086, 7.529], [9.406, 9.619, 7.941], [5.82, 7.264, 0.283], [3.509, 7.837, 9.808], [7.927, 5.346, 10.792], [5.495, 9.439, 9.754], [3.234, 10.737, 10.877], [0.332, 4.68, 10.469], [9.704, 2.866, 4.141], [9.213, 4.592, 8.192], [5.139, 9.102, 3.904], [7.105, 0.503, 9.701], [9.764, 7.107, 4.968], [10.268, 4.547, 2.249], [4.692, 4.843, 1.273], [6.232, 0.619, 4.42], [3.507, 8.222, 1.905]], "Si": [[3.669, 9.272, 3.12], [5.128, 7.852, 9.931]], "Sn": [[0.276, 5.933, 1.233], [5.196, 0.416, 10.479], [2.138, 1.581, 6.041], [4.539, 3.241, 8.367], [3.27, 3.569, 0.624], [9.907, 3.469, 9.699], [5.813, 4.265, 5.558], [10.09, 8.527, 9.734], [7.743, 7.056, 0.864], [9.467, 9.058, 5.595], [4.836, 10.173, 5.622], [2.217, 0.722, 1.642], [2.384, 8.785, 0.267]]}}, "structure_relaxed_by_dft": {"cubic_cell_side_angstrom": 10.94, "positions_angstrom": {"In": [[0.789, 3.44, 3.254], [7.627, 6.735, 4.682], [7.003, 10.018, 3.094], [2.245, 4.769, 6.17], [8.246, 0.696, 0.536], [2.084, 1.236, 9.223], [9.551, 3.457, 6.173], [5.262, 1.823, 2.886], [10.096, 6.411, 6.983], [6.518, 3.821, 0.275], [10.125, 0.785, 4.007], [4.446, 6.921, 6.798], [10.235, 0.589, 7.546], [7.192, 1.143, 6.291], [1.927, 8.852, 7.695], [1.825, 5.893, 9.352], [1.111, 7.747, 4.411], [7.296, 9.598, 8.643], [3.835, 5.453, 3.035], [7.436, 5.844, 8.717], [8.357, 4.046, 2.989], [10.119, 9.168, 1.948]], "O": [[3.36, 2.318, 2.23], [8.003, 8.648, 1.931], [0.382, 7.397, 2.572], [7.608, 8.827, 4.803], [2.399, 6.578, 7.451], [8.67, 2.049, 7.402], [8.615, 2.687, 10.937], [6.292, 10.347, 6.967], [0.164, 1.583, 5.867], [0.772, 1.419, 2.814], [9.838, 7.296, 0.505], [8.99, 0.06, 5.702], [1.185, 9.903, 1.443], [3.752, 0.818, 5.34], [2.62, 9.144, 4.367], [8.078, 7.903, 9.651], [8.809, 0.178, 2.492], [0.017, 1.904, 9.009], [2.146, 3.208, 4.793], [4.937, 2.41, 0.011], [5.789, 2.642, 6.711], [4.894, 3.763, 3.904], [6.148, 4.156, 9.112], [10.599, 9.624, 4.0], [1.11, 9.261, 9.6], [7.59, 5.985, 2.652], [0.4, 8.411, 6.345], [5.639, 7.076, 8.529], [2.661, 6.18, 4.594], [8.019, 6.809, 6.946], [3.872, 8.907, 6.859], [6.968, 2.841, 2.105], [4.213, 1.241, 8.778], [7.773, 4.437, 5.152], [0.174, 4.812, 6.16], [9.619, 10.077, 10.925], [4.328, 4.761, 6.907], [5.594, 6.276, 5.144], [3.219, 4.306, 9.658], [1.998, 4.706, 1.944], [2.549, 2.861, 7.524], [10.927, 6.98, 8.753], [3.725, 10.766, 2.625], [1.857, 2.112, 0.143], [1.658, 6.888, 0.199], [6.167, 0.253, 1.378], [1.607, 0.079, 7.506], [9.391, 9.601, 7.943], [5.806, 7.238, 0.27], [3.496, 7.829, 9.775], [7.926, 5.33, 10.76], [5.486, 9.424, 9.74], [3.232, 10.706, 10.865], [0.34, 4.676, 10.442], [9.675, 2.859, 4.136], [9.213, 4.592, 8.176], [5.131, 9.066, 3.917], [7.1, 0.508, 9.683], [9.742, 7.074, 4.943], [10.247, 4.533, 2.234], [4.702, 4.834, 1.259], [6.22, 0.619, 4.424], [3.49, 8.159, 1.937]], "Si": [[3.655, 9.23, 3.141], [5.116, 7.836, 9.895]], "Sn": [[0.283, 5.92, 1.235], [5.186, 0.415, 10.455], [2.126, 1.574, 6.026], [4.539, 3.228, 8.361], [3.257, 3.573, 0.62], [9.894, 3.465, 9.689], [5.792, 4.258, 5.54], [10.076, 8.521, 9.724], [7.73, 7.039, 0.848], [9.449, 9.036, 5.576], [4.823, 10.163, 5.622], [2.212, 0.716, 1.635], [2.384, 8.76, 0.278]]}}, "run_times": ["melt and quench on the learned potential PET-MAD-S 1.6 (with VASP's single points, to correct its pressure), 6 runs (97 to 102 atoms): 2,805 to 6,987 s each on 16 vCPUs (AMD EPYC, Intel Xeon).", "r²SCAN+rVV10 relaxation in VASP, 6 runs (97 to 102 atoms): 468 to 1,943 s each on 16 vCPUs (AMD EPYC, Intel Xeon).", "r²SCAN response to a field in VASP, 4 runs (97 to 102 atoms): 1,781 to 3,094 s each on 16 vCPUs (AMD EPYC).", "r²SCAN+rVV10 force constants in VASP, 4 runs (97 to 102 atoms): 503 to 1,367 s each on 16 vCPUs (AMD EPYC, Intel Xeon).", "r²SCAN+rVV10 elastic constants in VASP, 6 runs (97 to 102 atoms): 1,019 to 2,335 s each on 16 vCPUs (AMD EPYC, Intel Xeon).", "HSE06 levels in VASP, 4 runs (97 to 102 atoms): 129 to 222 s each on 16 vCPUs (AMD EPYC, Intel Xeon).", "r²SCAN optical spectrum in VASP, 4 runs (97 to 102 atoms): 1,066 to 2,049 s each on 16 vCPUs (AMD EPYC)."]}